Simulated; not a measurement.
{"formula": "Nb3W2Mo", "space_group": "Cmmm", "property": "Bader charges", "method": {"name": "r²SCAN, with Bader's analysis of the density", "program": "our DFT code", "known_error": "In our tests on over 100 crystals, our DFT code's and VASP's mean charges of an element differed by 0.01 e in the median, and by about 0.3 e at most, in perchlorates, where our DFT code's match a calculation with all the electrons."}, "notes": ["Sites are numbered by element in the order of the structure's list, and are given only where an element's atoms differ by 0.05 e or more.", "A Bader charge is not an oxidation state: in a salt it's usually smaller, and in an alloy it also counts how the atoms share the space.", "Our own script averages the atoms' charges, and gives any maximum of the density on a bond between two like atoms of a non-metal or metalloid to those atoms.", "Electrons between the atoms, as in an electride, count as an atom's unless the density has a maximum there.", "The values leave out spin–orbit coupling."], "values": {"mean_charges_e": {"Nb": 0.65, "W": -0.73, "Mo": -0.48}, "charges_of_unlike_sites_e": {"W1": -0.67, "W2": -0.79, "W3": -0.73}, "mean_basin_volumes_Å3": {"Nb": 14.6, "W": 19.5, "Mo": 17.9}}, "structure": {"cell": {"a": 4.558, "b": 13.673, "c": 6.453}, "sites": [["Nb", "4k", 0, 0, 0.2503], ["Nb", "8n", 0, 0.333, 0.2509], ["W", "2b", 0.5, 0, 0], ["W", "2c", 0.5, 0, 0.5], ["W", "4i", 0, 0.1668, 0], ["Mo", "4j", 0, 0.1661, 0.5]], "relaxed_in": "r²SCAN", "starting_structure": "a calculated one from the Alexandria database"}, "ground_state": {"method": "r²SCAN", "program": "our DFT code", "energy_above_hull_meV_per_atom": 17, "magnetic_order": "none"}, "run_times": {"this_property": ["Our DFT code, r²SCAN single point with Bader charges (12 atoms, 432 k-points): 57 s on 4 vCPUs (AMD EPYC)."]}}